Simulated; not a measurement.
{"material": "In(101) on VN(001) (rock salt structure)", "family": "metal films on conducting carbides and nitrides", "design": {"metal": "In(101)", "substrate": "VN(001)"}, "interface": "In(101) on VN(001) (rock salt structure)", "metal_structure": "body-centred tetragonal", "model": "A clean film on a clean face, at 0 K. It is strained to a common cell with at least six of its atoms to a layer, and never to a smaller one or a multiple of that, even where the two lattices match, so it usually meets the face at many different sites. The work of adhesion is the work to part them, or twice the metal's surface energy if that is less. The contact angle follows from it by the Young–Dupré equation.", "method": "r²SCAN+rVV10 with PAW at 450 eV, in the DFT code. The learned potential PET-MAD searched for the face's reconstruction and the film's placing, and DFT relaxed the lowest that it found, with the ceramic's lower half held and the film's outer layers rigid. There is no dipole correction. Each material's crystal and surface energy, and an insulator's band edges, were calculated once beforehand, and aren't among this design's timed runs.", "check_against_measurements": {"summary": "The work of adhesion was compared with published wetting, mostly read at second hand (Samsonov 1980, Xiao 1996, Nicholas 1998, Frage 2002, and others). Nearly all is of liquid drops, whose works were divided by 0.78, the median ratio of the liquids' measured tensions to the calculated surface energies. Only six pairs on these crystals were scored, too few for a verdict. Changes between Ag, Cu, Co and Ni on TiN were 0.89 J/m² off, against 1.68 for predicting none. The one change of substrate was 2.7 J/m² off, against a single doubtful angle for Co on ZrN, so the least change is supported only for a change of metal. On TiN and TiC, Ag, Cu, Co and Sn came out 0.5 to 1.2 J/m² too high. Pairs that reacted in the laboratory or were disputed were left out, though some are allowed here, such as Co on TiC. The angle was not scored, and the height is unchecked. Those six are all on the rock salt structure. Two that were found later, Cu on Mo₂C and Ag on Ti₂SnC, were missed by 0.1 and 0.2 J/m². The second was calculated to wet fully, so its value is just twice silver's surface energy. The other structures are unchecked, as are films of Sb, Bi and compounds.", "properties": {"work of adhesion": {"bar": "missed, with an error in a change of 1.30 J/m² where at most 0.45 was allowed, on 4 independent changes where 8 were needed", "least_change_taken_as_resolved": "1.5 J/m²"}}}, "work_of_adhesion_J_per_m2": 0.99, "work_to_part_J_per_m2": 0.99, "work_to_part_before_sides_relax_J_per_m2": 1.08, "work_to_part_by_PET_MAD_J_per_m2": 0.58, "given_back_as_sides_relax_J_per_m2": {"film": 0.01, "ceramic": 0.08}, "contact_angle_degrees": 24, "metal_surface_energy_J_per_m2": 0.52, "ceramic_surface_energy_mean_of_both_faces_J_per_m2": 1.33, "first_layer_above_highest_ceramic_atom_angstrom": 2.66, "first_layer_to_nearest_ceramic_atom": {"In–V": {"least_angstrom": 2.97, "mean_angstrom": 3.04, "film_atoms": 7, "film_atoms_near_the_least": 7, "near_means_within_angstrom": 0.35}, "In–N": {"least_angstrom": 2.99, "mean_angstrom": 3.14, "film_atoms": 7, "film_atoms_near_the_least": 6, "near_means_within_angstrom": 0.35}}, "in_the_top_angstrom_of_a_cell_of_the_bare_face": "1 N and 1 V", "area_angstrom2": 67.0, "film_principal_strains": [0.0245, -0.0164], "angle_as_laid_between_film_shortest_in_plane_bond_and_face_shortest_repeat_degrees": 0.0, "k_mesh": [5, 2, 1], "structure_relaxed_by_PET_MAD": {"cell_angstrom": [[-5.788, 0.0, 0.0], [-2.894, -11.576, 0.0], [0.0, 0.0, 28.195]], "elements": ["V", "V", "V", "V", "V", "V", "V", "V", "N", "N", "N", "N", "N", "N", "N", "N", "V", "V", "V", "V", "V", "V", "V", "V", "N", "N", "N", "N", "N", "N", "N", "N", "V", "V", "V", "V", "V", "V", "V", "V", "N", "N", "N", "N", "N", "N", "N", "N", "V", "V", "V", "V", "V", "V", "V", "V", "N", "N", "N", "N", "N", "N", "N", "N", "In", "In", "In", "In", "In", "In", "In", "In", "In", "In", "In", "In", "In", "In", "In", "In", "In", "In", "In", "In", "In", "In", "In", "In", "In", "In", "In", "In"], "positions_angstrom": [[-4.327, -7.237, 5.735], [-4.327, -4.343, 5.735], [-4.327, -1.449, 5.735], [-7.221, -7.237, 5.735], [-1.433, -4.343, 5.735], [-1.433, -1.449, 5.735], [-4.327, -10.131, 5.735], [-7.221, -10.131, 5.735], [-5.777, -5.789, 5.5], [-5.777, -2.895, 5.5], [-5.777, -0.001, 5.5], [-2.883, -5.789, 5.5], [-2.883, -2.895, 5.5], [-2.883, -0.001, 5.5], [-5.777, -8.683, 5.5], [-2.883, -8.683, 5.5], [-5.788, -8.682, 7.63], [-5.788, -5.788, 7.63], [-5.788, -2.894, 7.63], [-2.894, -8.682, 7.63], [-2.894, -5.788, 7.63], [-2.894, -2.894, 7.63], [-2.894, 0.0, 7.63], [0.0, 0.0, 7.63], [-4.341, -7.235, 7.63], [-4.341, -4.341, 7.63], [-4.341, -1.447, 7.63], [-7.235, -7.235, 7.63], [-1.447, -4.341, 7.63], [-1.447, -1.447, 7.63], [-4.341, -10.129, 7.63], [-7.235, -10.129, 7.63], [-4.39, -7.313, 9.886], [-4.209, -4.338, 9.875], [-4.402, -1.378, 9.887], [-7.193, -7.175, 9.885], [-1.516, -4.36, 9.877], [-1.379, -1.455, 9.89], [-4.384, -10.048, 9.891], [-7.2, -10.217, 9.904], [-5.757, -5.752, 9.716], [-5.763, -2.93, 9.715], [-0.03, 0.052, 9.707], [-2.912, -5.836, 9.708], [-2.892, -2.845, 9.709], [-2.865, -0.016, 9.714], [-5.846, -8.695, 9.713], [-2.868, -8.688, 9.722], [-5.72, -8.606, 11.715], [-5.843, -5.842, 11.689], [-5.832, -2.82, 11.677], [-2.979, -8.626, 11.688], [-2.806, -5.85, 11.702], [-2.815, -2.879, 11.694], [-5.74, -11.637, 11.707], [-8.717, -11.65, 11.699], [-4.336, -7.187, 11.905], [-4.321, -4.335, 11.768], [-4.332, -1.459, 11.869], [-7.229, -7.28, 11.901], [-1.428, -4.351, 11.865], [-1.444, -1.454, 11.941], [-4.342, -10.126, 11.863], [-7.237, -10.145, 11.794], [-8.564, -9.85, 14.645], [-5.698, -8.291, 14.723], [-8.596, -6.484, 14.732], [-8.592, -13.161, 14.754], [-5.726, -11.519, 14.71], [-5.691, -4.925, 14.663], [-11.522, -14.772, 14.693], [-7.451, -8.131, 17.349], [-4.566, -6.545, 17.346], [-7.438, -4.813, 17.33], [-7.443, -11.448, 17.38], [-10.325, -9.841, 17.328], [-7.442, -14.815, 17.37], [-10.354, -13.116, 17.348], [-9.147, -8.17, 19.996], [-6.253, -6.517, 19.996], [-9.147, -4.863, 19.996], [-9.147, -11.478, 19.996], [-6.253, -9.824, 19.996], [-9.147, -14.785, 19.996], [-6.253, -13.131, 19.996], [-7.995, -9.824, 22.695], [-5.101, -8.17, 22.695], [-7.995, -6.517, 22.695], [-7.995, -13.131, 22.695], [-10.889, -11.478, 22.695], [-5.101, -4.863, 22.695], [-10.889, -14.785, 22.695]]}, "structure_relaxed_by_DFT": {"cell_angstrom": [[-5.788, 0.0, 0.0], [-2.894, -11.576, 0.0], [0.0, 0.0, 28.195]], "elements": ["V", "V", "V", "V", "V", "V", "V", "V", "N", "N", "N", "N", "N", "N", "N", "N", "V", "V", "V", "V", "V", "V", "V", "V", "N", "N", "N", "N", "N", "N", "N", "N", "V", "V", "V", "V", "V", "V", "V", "V", "N", "N", "N", "N", "N", "N", "N", "N", "V", "V", "V", "V", "V", "V", "V", "V", "N", "N", "N", "N", "N", "N", "N", "N", "In", "In", "In", "In", "In", "In", "In", "In", "In", "In", "In", "In", "In", "In", "In", "In", "In", "In", "In", "In", "In", "In", "In", "In", "In", "In", "In", "In"], "positions_angstrom": [[-4.327, -7.237, 5.735], [-4.327, -4.343, 5.735], [-4.327, -1.449, 5.735], [-7.221, -7.237, 5.735], [-1.433, -4.343, 5.735], [-1.433, -1.449, 5.735], [-4.327, -10.131, 5.735], [-7.221, -10.131, 5.735], [-5.777, -5.789, 5.5], [-5.777, -2.895, 5.5], [-5.777, -0.001, 5.5], [-2.883, -5.789, 5.5], [-2.883, -2.895, 5.5], [-2.883, -0.001, 5.5], [-5.777, -8.683, 5.5], [-2.883, -8.683, 5.5], [-5.788, -8.682, 7.63], [-5.788, -5.788, 7.63], [-5.788, -2.894, 7.63], [-2.894, -8.682, 7.63], [-2.894, -5.788, 7.63], [-2.894, -2.894, 7.63], [-2.894, 0.0, 7.63], [0.0, 0.0, 7.63], [-4.341, -7.235, 7.63], [-4.341, -4.341, 7.63], [-4.341, -1.447, 7.63], [-7.235, -7.235, 7.63], [-1.447, -4.341, 7.63], [-1.447, -1.447, 7.63], [-4.341, -10.129, 7.63], [-7.235, -10.129, 7.63], [-4.381, -7.363, 9.83], [-4.165, -4.343, 9.77], [-4.385, -1.316, 9.808], [-7.178, -7.191, 9.843], [-1.524, -4.339, 9.803], [-1.405, -1.486, 9.854], [-4.381, -9.992, 9.796], [-7.276, -10.285, 9.784], [-5.75, -5.759, 9.708], [-5.758, -2.918, 9.712], [-0.108, 0.026, 9.689], [-2.9, -5.869, 9.697], [-2.899, -2.816, 9.696], [-2.842, -0.002, 9.704], [-5.888, -8.712, 9.691], [-2.843, -8.686, 9.702], [-5.764, -8.591, 11.67], [-5.846, -5.861, 11.653], [-5.835, -2.803, 11.655], [-2.966, -8.628, 11.66], [-2.8, -5.82, 11.666], [-2.788, -2.922, 11.672], [-5.72, -11.631, 11.677], [-8.698, -11.648, 11.657], [-4.334, -7.179, 11.864], [-4.298, -4.331, 11.722], [-4.308, -1.461, 11.818], [-7.247, -7.286, 11.896], [-1.395, -4.352, 11.84], [-1.452, -1.447, 11.919], [-4.351, -10.106, 11.793], [-7.236, -10.166, 11.735], [-8.425, -9.844, 14.463], [-5.556, -8.16, 14.628], [-8.456, -6.498, 14.616], [-8.423, -13.092, 14.558], [-5.557, -11.444, 14.638], [-5.526, -4.78, 14.496], [-11.342, -14.75, 14.636], [-7.484, -8.137, 17.23], [-4.59, -6.503, 17.232], [-7.446, -4.822, 17.223], [-7.478, -11.435, 17.243], [-10.344, -9.815, 17.221], [-7.474, -14.777, 17.249], [-10.354, -13.103, 17.229], [-9.444, -8.18, 19.858], [-6.55, -6.527, 19.858], [-9.444, -4.873, 19.858], [-9.444, -11.488, 19.858], [-6.55, -9.834, 19.858], [-9.444, -14.795, 19.858], [-6.55, -13.142, 19.858], [-8.292, -9.834, 22.558], [-5.398, -8.18, 22.558], [-8.292, -6.527, 22.558], [-8.292, -13.142, 22.558], [-11.186, -11.488, 22.558], [-5.398, -4.873, 22.558], [-11.186, -14.795, 22.558]]}, "run_times": ["search of a film's placings with PET-MAD (92 atoms): 62 s on 16 vCPUs (AMD EPYC).", "r²SCAN+rVV10 relaxation of a slab, 5 runs (28 to 92 atoms): 35 to 1,024 s each on 16 vCPUs (AMD EPYC, Intel Xeon)."]}